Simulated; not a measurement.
{"formula": "MgZr2N", "space_group": "R3m", "property": "optical response and colour of a metal", "method": {"name": "r²SCAN", "program": "dft", "known_error": "In our tests on 21 metals, its reflectance near 633 nm missed the measured one by 4 percentage points in the median, but by 19 to 28 in copper, TiN and AuAl₂, and in an earlier test by 38 in VN."}, "notes": ["The spectrum is that of independent particles, without local fields or spin–orbit coupling. The free electrons' damping isn't calculated, but taken as 0.1 eV. The transitions between bands are smeared by 0.1 eV, and their lifetimes, which would smooth peaks and dips, are left out.", "A reflectance is a flat surface's at normal incidence, and the colour is that of its mirror reflection in daylight. They and ε are means over polarisations. The film is free-standing and has that mean ε, and the sunlight is AM1.5G. The sphere is far smaller than the wavelength, and a value for a range is a mean over photon energy. The dip is the lowest clear local minimum from 390 to 750 nm, and its place is only rough.", "The lowest plasmon is taken as the first energy at which ε₁ rises through zero with an ε₂ under 2, or under 5 if that zero is sharp. The strongest peak of energy loss can lie far higher. Over 8 eV ε₁ often grazes zero, so the plasmon can be many eV wide, and another zero could have counted. Its energy hasn't been tested against measurement."], "structure": {"cell": {"a": 3.296, "c": 23.172}, "sites": [["Mg", "3a", 0, 0, 0], ["Zr", "3a", 0, 0, 0.2188], ["Zr", "3a", 0, 0, 0.4471], ["N", "3a", 0, 0, 0.8324]], "relaxed_in": "r²SCAN", "starting_structure": "a calculated one from the Alexandria database"}, "values": {"unscreened_plasma_energy_of_free_electrons_eV": 3.65, "least_unscreened_plasma_energy_over_polarisations_eV": 3.07, "polarisation_of_plasmon_and_onset": "across c", "lowest_plasmon_eV": 14.19, "interband_onset_eV": null, "reflectance_percent": {"450 nm": 43, "550 nm": 48, "633 nm": 48, "650 nm": 50}, "permittivity_at_633_nm": {"ε1": 0.5, "ε2": 15}, "dip_in_reflectance": {"wavelength_nm": 410, "reflectance_percent": 38}, "interband_ε2": {"0.5 eV": 21, "0.75 eV": 24, "1 eV": 22, "1.25 eV": 24, "1.5 eV": 23, "2 eV": 15, "3 eV": 9.6, "5 eV": 8.8}, "colour_CIELAB": {"L*": 75, "a*": -3, "b*": 4, "C*": 5}, "sunlight_absorbed_by_an_opaque_piece_percent": 48, "daylight_through_a_10_nm_film_percent": 30, "width_of_hyperbolic_range_eV": 0.0, "absorption_of_a_small_sphere_in_water_um2_per_um3": {"400 to 700 nm": 19, "700 to 1350 nm": 5.9}, "mean_interband_ε2_from_800_to_2500_nm": 23}, "ground_state": {"method": "r²SCAN", "program": "dft", "energy_above_hull_meV_per_atom": 74, "magnetic_order": "none"}, "notes_on_the_results": {"notes": ["The free electrons' plasma energy is 3.65 eV (3.9 across c and 3.1 along c). The plasmon is given for light polarised across c, where the crystal conducts best. That polarisation's ε₁ first rises through zero at 0.86 eV, but with an ε₂ of 26 that is too damped to count as a plasmon. The lowest zero that is sharp, or has little loss, is the plasmon at 14.19 eV.", "Up to 8 eV, the mean ε₂ of the transitions between bands has local peaks of 12 at 3.2 eV and 8.9 at 4.9 eV. For light polarised across c, the ε₂ of the transitions between bands is already over 1 at 0.3 eV, the lowest energy that is looked at, so no onset is given. A clear window, in which it stays under 1 just above the plasmon, is looked for only where the plasmon lies under 5 eV.", "At 633 nm, depending on the polarisation, it reflects 46% across c and 53% along c, a contrast of 7 points.", "Between 0.5 and 5 eV, a small sphere of it in water absorbs with its most prominent peak at 4.28 eV, where its cross-section for each volume is 51 μm² per μm³ and ε is −0.10 + 5.9i for the polarisation that absorbs most. The sphere's plasmon needs ε₁ near −3.5 and a small ε₂.", "From 1.34 eV to 1.94 eV, ε₁ is negative for one polarisation and positive for another, and that is the widest of several such stretches. But to count as hyperbolic it has to be larger in size than ε₂ in both, and no such range is 0.05 eV wide. Within that stretch it comes nearest at 1.64 eV, where ε is −2.2 + 19i across c and 3.2 + 26i along c."]}, "run_times": {"this_property": ["r²SCAN single point with independent-particle optics (4 atoms, 1,024 k-points, 52 bands, k·p interpolation between the k-points): 42 s on 4 vCPUs (AMD EPYC)."]}}